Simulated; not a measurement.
{"formula": "BiZn2IrO8", "space_group": "Cmmm", "property": "Mössbauer parameters", "of": {"nucleus": "193Ir"}, "method": {"name": "r²SCAN", "program": "dft", "known_error": "These runs use's own PAW data, which differ from the ground state's."}, "notes": ["Spin–orbit coupling is left out, which can move the gradients at and beside Bi and Ir. In our tests it moved some heavy elements' by next to nothing, and Bi's in Bi₂Se₃ by over half.", "Where the asymmetry is near 1, the signs and Vzz's axis say little."], "caution": "The crystal's structure or ground state is in some doubt; see the notes after the results.", "values": {"sites": {"Ir": {"isomer_shift_mm_per_s": 1.47, "quadrupole_splitting_mm_per_s": -2.57, "Vzz_1e21_V_per_m2": -14.6, "asymmetry": 0.94, "Vzz_axis": "along c"}}}, "structure": {"cell": {"a": 6.494, "b": 6.622, "c": 6.436}, "sites": [["Bi", "2a", 0, 0, 0], ["Zn", "4l", 0, 0.5, 0.249], ["Ir", "2d", 0, 0, 0.5], ["O", "4g", 0.3123, 0, 0], ["O", "4h", 0.2794, 0, 0.5], ["O", "8n", 0, 0.1942, 0.2752]], "relaxed_in": "r²SCAN", "starting_structure": "a calculated one from the Alexandria database"}, "ground_state": {"method": "r²SCAN", "program": "dft", "energy_above_hull_meV_per_atom": 81, "magnetic_order": "none"}, "notes_on_the_results": {"notes": ["The parameters are for atoms at rest. Velocities are for the γ ray of 73 keV. The splitting has the sign of eQVzz, for the ground level's tabulated quadrupole moment Q of +751 mb (Stone, IAEA, INDC(NDS)-0833, 2021).", "By Löwdin's projections in the DFT code, Ir's d orbitals hold 6.50 electrons, and dxy + dx²−y² − (dxz + dyz)/2 − dz² is −0.27, with z along the axis of Vzz. These counts move charge from anions to cations, so they compare only between sites with like neighbours, and to about 0.03 electron. A positive imbalance makes Vzz more positive, but uneven p orbitals, which aren't counted, often outweigh it.", "The isomer shift is against Ir metal, from the density at the nucleus by a straight line that is fitted to the measured shifts of 7 sites. So few sites make the known error itself unsure, and five of them are complex ions, which we calculated in salts of our own choice.", "The remaining notes are on the crystal's structure and ground state.", "The ground state's bands, in r²SCAN, touch or overlap only slightly, and that functional can close a real gap."]}, "run_times": {"this_property": ["r²SCAN single point with electric field gradients (12 atoms, 1,372 k-points): 42 s on 4 vCPUs (Intel Xeon).", "r²SCAN single point with electric field gradients on a coarser k-mesh as a check (12 atoms, 640 k-points): 39 s on 4 vCPUs (Intel Xeon).", "r²SCAN single point (12 atoms, 640 k-points): 41 s on 4 vCPUs (AMD EPYC).", "Together these used 8.1 vCPU-minutes."]}}